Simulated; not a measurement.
{"fragment": "Al(N(CH3)2)", "formula": "AlC2H6N", "covered_by": "O*, 6 in the cell, or 6.4 a nm²", "face": "NiAl(110)", "about": "Part of a network of reactions for the thermal atomic layer deposition of NiAl on itself. The slab was cut from the crystal at rev-vdW-DF2's lattice (a = 2.881 Å), and is 6.2 Å thick, with its lowest 50% of atoms held and Al and Ni outermost. In rev-vdW-DF2 it had the lowest surface energy of 8 endings of 5 low-index faces that aren't polar, each in its smallest cell, at chemical potentials midway between those of the film's equilibria with its two neighbouring solids. In rev-vdW-DF2's tests of this slab with Cl, CO and an adatom, a finer k-mesh than the energies' moved an energy of adsorption by up to 0.02 eV (1.2%), a wider cell (where the site was the same) by 0.01 eV (1.1%), and more held layers by 0.04 eV (2.9%), where the percentages are of those energies' mean size.", "method": "Plane-wave PAW DFT in our DFT code. rev-vdW-DF2 made the structures and vibrations, from starts that learned potentials proposed, and r²SCAN+rVV10, optB88-vdW and RPBE are single points on those structures. optB88-vdW is close kin to rev-vdW-DF2, so their agreement shows little. RPBE has no dispersion, so it binds large fragments too weakly, to the slab and to each other. A star marks what is adsorbed. Energies are electronic, with no zero-point energy unless they say so. PET-MAD ran with D3 dispersion. The slab is Al32Ni32, with its lowest 32 atoms held, in a cell of 0.94 nm² by 25 Å, with a dipole correction. Its k-mesh is 2×2 shifted for structures and 3×3 for energies, which are extrapolated from a Gaussian smearing of 0.2 eV. Each energy had a search for lower electronic states. rev-vdW-DF2's also tested for a magnet, and the other methods have spin only where it found one. In a bond or a structure the slab's atoms are marked (s) and the layer's (l), and z is from the slab's highest atom under the layer alone. Atoms count as bonded within 1.22 times the sum of their covalent radii plus 0.1 Å, and hollows of different stacking aren't told apart. Wavenumbers are with the slab held still, so by the reduced mass the stretch of a bond to one of its atoms is too low, by up to about half where that atom is much the lighter. The layer is held still too, so the stretch of a heavy atom's bond to one of its light atoms can be several times too low. The layer's copies are spectators, and whatever the equation names is added to them. Every structure has that same count, which stay whole on the slab but are arranged anew, and its energy is taken against the layer alone, as its own search arranged it, which needn't be the lowest way. What is added can squeeze the spectators into the rest of a small cell, which can cost more than on a wide face at this coverage. Only a metal atom that is added, bare or in a complex, may bond to spectators, and not if one of its ligands is their like. Any other bond to one counts as another species, and so as another step. Whether such a layer would form, or last at a process's temperature, isn't tested here.", "the_layer_alone_in_rev-vdW-DF2": {"copies_by_their_bonds": {"O to 2 Al and 1 Ni": 6}}, "known_errors": ["Against 9 binding energies of H, O and small molecules on Ru, Rh and Ir, derived from measurements, the mean absolute error was 0.33 eV (29% of the mean size) in rev-vdW-DF2, 0.49 (43%) in r²SCAN+rVV10, 0.33 (29%) in optB88-vdW and 0.29 (25%) in RPBE. In rev-vdW-DF2, all of them were too strong. RPBE's error is mostly that of NH₃ and two alkanes, which it binds too weakly or not at all. In rev-vdW-DF2, 7 differences between them of over 0.2 eV (0.61 on average) were 25% off, and 100% had the right sign. So rev-vdW-DF2 missed our pass mark (0.2 eV and 25%, with differences under 50% off and 85% right in sign). Trends between faces are barely tested. No measured case had a halogen, a precursor or a large ligand, or was on Mo or a compound.", "In all 26 whole reactions that were checked against tabulated enthalpies (of metal halides, carbonyls and RuO₄), all four methods put the way from the gaseous precursor to the film too far uphill, by a mean 1.6 to 1.9 eV a molecule (47% to 57% of the mean size). Their spread doesn't show this error, and how it's shared among the steps is unknown.", "That check is of clean faces. Among spectators only two values were checked, water's binding among O on Ru and CO's barrier to burning among O on Rh (with 0.44 of a layer, against the measured 0.5), and the mean absolute error was 0.18 eV (20% of the mean size) in rev-vdW-DF2, 0.33 (37%) in r²SCAN+rVV10, 0.18 (21%) in optB88-vdW and 0.27 (30%) in RPBE. These are too few for a pass.", "A lower arrangement may exist. A fragment that is no step's reactant has seldom had such a start.", "Of 161 random states and tops on covered faces, a search twice as long from another seed found one lower by over 0.1 eV for 29 (18%), by 1.12 eV at most, and only a higher one for 25. It found one for 1 of the 2 that had none.", "In 14 random cases with no spin in the narrower cells, VASP's r²SCAN+rVV10 gave the saddles' heights over their two ends within 0.008 eV of this program's on average (1.0% of their mean size), and 0.04 eV at worst."], "search": "The learned potential PET-MAD relaxed 72 starts, and then 32 changes to the lowest. Another learned potential relaxed the lowest again. DFT relaxed 5 of the proposed structures.", "reaction": "Al(solid) + 2 CH4(g) + NH3(g) → Al(N(CH3)2)* + 2.5 H2(g)", "its_energy_eV": {"covered": {"rev-vdW-DF2": -0.08, "r²SCAN+rVV10": 0.05, "optB88-vdW": -0.24, "RPBE": 0.82, "range": "1.06 eV, 356% of their mean size (0.29 eV without RPBE)", "signs": "differ"}, "clean": {"rev-vdW-DF2": 0.65, "r²SCAN+rVV10": 0.75, "optB88-vdW": 0.5, "RPBE": 1.42}}, "rise_from_the_clean_face_eV": {"rev-vdW-DF2": -0.73, "r²SCAN+rVV10": -0.7, "optB88-vdW": -0.74, "RPBE": -0.6, "range": "0.14 eV, 20% of their mean size (0.04 eV without RPBE)", "signs": "agree"}, "in_rev-vdW-DF2": {"bonded": "Al to 2 Al and 2 Ni; Al to a spectator's O (×2)", "bonded_on_the_clean_face": "Al to 2 Al and 2 Ni", "bonds_to_the_slab_Å": {"Al1–Ni(s)": [2.54, 2.54], "Al1–Al(s)": [2.67, 2.94]}, "own_bonds_Å": {"Al1–N6": 1.77, "C2–N6": 1.45, "N6–C7": 1.45}, "bader_charge_e": 1.53, "bader_charges_e": {"Al1": 2.26, "C2": 0.35, "N6": -1.42, "C7": 0.35}, "work_function_eV": {"the_layer_alone": 5.46, "with_it": 4.58}, "wavenumbers_cm-1": "36 47 53 143 184 188 227 242 284 376 395 678 975 1056 1075 1121 1157 1262 1401 1418 1425 1427 1450 1470 2869 2871 2907 2915 2980 2982", "to_the_nearest_spectators_Å": ["Al1–O(l) 1.84", "Al1–O(l) 1.84", "H10–O(l) 3.87"], "structure_Å": "Al1 0.00 0.00 1.50; C2 -1.72 -0.28 3.74; H3 -2.65 0.32 3.73; H4 -1.92 -1.22 3.22; H5 -1.48 -0.52 4.79; N6 -0.61 0.43 3.11; C7 -0.31 1.71 3.74; H8 -0.01 1.57 4.79; H9 -1.18 2.39 3.73; H10 0.52 2.22 3.22; Al(s) -1.92 1.36 -0.26; Al(s) 1.58 -1.12 -0.34; Ni(s) 0.50 1.38 -0.58; Ni(s) -1.14 -0.93 -0.58; O(l) 0.17 -1.71 0.86; O(l) 1.67 0.41 0.86; O(l) 0.13 5.14 0.70"}, "run_times": ["a search for a fragment's layers with the learned potential PET-MAD (80 atoms): 1,300 s on 16 vCPUs (AMD EPYC).", "anneals by molecular dynamics, and relaxations with a learned potential, and not DFT (70 atoms): 71 s on one shared H100.", "relaxations with a learned potential, and not DFT, 2 runs (70 to 80 atoms): 1 to 2 s each on one shared H100.", "rev-vdW-DF2 relaxation of a slab in our DFT code, 10 runs (70 to 80 atoms): 24 to 416 s each on 16 vCPUs (AMD EPYC, Intel Xeon).", "rev-vdW-DF2 single point on a slab in our DFT code, with a search for lower electronic states, 4 runs (70 to 80 atoms): 46 to 266 s each on 16 vCPUs (AMD EPYC, Intel Xeon).", "a search for a fragment's poses with the learned potential PET-MAD (74 atoms): 457 s on 16 vCPUs (AMD EPYC).", "a search for a fragment's poses among spectators with the learned potential PET-MAD (80 atoms): 440 s on 16 vCPUs (AMD EPYC).", "r²SCAN+rVV10 single point on a slab in our DFT code, with a search for lower electronic states, 2 runs (70 to 80 atoms): 139 to 155 s each on 16 vCPUs (Intel Xeon).", "optB88-vdW single point on a slab in our DFT code, with a search for lower electronic states, 2 runs (70 to 80 atoms): 64 to 81 s each on 16 vCPUs (Intel Xeon).", "RPBE single point on a slab in our DFT code, with a search for lower electronic states, 2 runs (70 to 80 atoms): 71 to 73 s each on 16 vCPUs (Intel Xeon).", "rev-vdW-DF2 force constants of an adsorbate by finite differences in our DFT code, 2 runs (80 atoms): 277 to 380 s each on 16 vCPUs (AMD EPYC)."]}